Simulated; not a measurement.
{"formula": "KIO2Cl2", "space_group": "Cmcm", "property": "relaxed structure and formation energy", "method": {"name": "r²SCAN+rVV10", "program": "dft"}, "notes": ["The values with spin–orbit coupling rest on a further run, with no atom moved. All the others leave it out.", "The hull is built from a list of measured and predicted phases of these elements, in the same method. Most of those were relaxed by a learned potential and then loosely by DFT, which in a few left the potential's cell as it was.", "The formation energy is relative to bcc K, solid I₂, Cl₂ molecules and O₂ molecules.", "Our list of phases has no other structure of this formula, so none was compared.", "The gap of a halide in r²SCAN+rVV10 is typically 25 to 35% too narrow, by our tests."], "structure": {"cell": {"a": 9.764, "b": 7.912, "c": 7.811}, "sites": [["K", "4a", 0, 0, 0], ["I", "4c", 0, 0.4658, 0.25], ["Cl", "8g", 0.2403, 0.9947, 0.25], ["O", "8f", 0, 0.3252, 0.0714]], "relaxed_in": "r²SCAN+rVV10", "before_relaxation": {"source": "a calculated one from the Open Quantum Materials Database", "space_group": "Cmcm", "cell": {"a": 9.504, "b": 8.061, "c": 8.275}, "sites": [["K", "4a", 0, 0, 0], ["I", "4c", 0, 0.4508, 0.25], ["Cl", "8g", 0.2315, 0.9595, 0.25], ["O", "8f", 0, 0.3172, 0.0762]]}}, "values": {"formation_energy_eV_per_atom": -0.921, "energy_above_hull_meV_per_atom": 56, "cohesive_energy_eV_per_atom": 2.7, "band_gap_eV": 3.72, "gap_is_direct": false, "least_direct_gap_eV": 3.77, "density_g_per_cm3": 2.96, "volume_Å3_per_atom": 25.14, "magnetic_order": "none", "formation_energy_with_spin_orbit_eV_per_atom": -0.912, "band_gap_with_spin_orbit_eV": 3.65, "least_direct_gap_with_spin_orbit_eV": 3.71, "dimensions_of_bonding": 3, "is_polar": false, "nearest_neighbours_Å": {"I–O": 1.78, "I–Cl": 2.55, "K–O": 2.63}, "neighbours": {"K": "2 O at 2.63 Å (180° apart) and 4 Cl at 3.05 Å [KO₂Cl₄ octahedron, angles 80 to 100°]", "I": "2 O at 1.78 Å (103° apart) and 2 Cl at 2.55 Å", "Cl": "1 I at 2.55 Å and 2 K at 3.05 Å", "O": "1 I at 1.78 Å and 1 K at 2.63 Å"}, "shortest_distances_of_other_pairs_Å": {"K–K": 3.91}, "lowest_mixture_of_other_formulas": [{"formula": "KICl4", "space_group": "I4/mcm", "share_of_atoms": 0.4, "formation_energy_eV_per_atom": -1.054, "structure_is_from": "Alexandria"}, {"formula": "KI3O8", "space_group": "Pnc2", "share_of_atoms": 0.4, "formation_energy_eV_per_atom": -0.616, "structure_is_by_analogy": true}, {"formula": "KCl", "space_group": "Fm-3m", "share_of_atoms": 0.133, "formation_energy_eV_per_atom": -2.288, "structure_is_from": "the Materials Project"}, {"formula": "O2", "space_group": "C2/m", "share_of_atoms": 0.067, "formation_energy_eV_per_atom": -0.068, "structure_is_from": "the Materials Project"}], "energy_above_that_mixture_meV_per_atom": 56}, "notes_on_the_results": {"notes": ["DFT reaches this structure both by itself and after a learned potential has taken the relaxation's first steps. No distortion of lower symmetry was looked for, except any that an order of spins or orbitals brings, so the crystal may be unstable against one.", "No moments survive from a start with parallel spins.", "The band gap is indirect, from a point near k = (0.5, 0, 0.25) to the zone-boundary point k = (0.5, 0.5, 0). The least direct gap lies at a point near k = (0.48, 0.04, 0.24). Here k is in the reciprocal axes of the conventional cell."], "on_the_method": {"known_error": "On compounds with a large volume per atom in our tests, it missed measured formation enthalpies by 0.06 eV per atom and volumes by 1.7% on average. Its competing phases and elements may have used any of our builds. Put on one zero, their energies agreed within 0.13 meV per atom in nine of ten, but about one magnetic run in fifty ended in another state."}}, "run_times": {"relaxation_and_ground_state": ["The learned potential PET-MAD, first guess at the structure, which DFT may not use (12 atoms): 12 s on 4 vCPUs (AMD EPYC).", "r²SCAN+rVV10 single point, 4 runs (12 atoms): from 12 s (36 k-points) to 20 s (128 k-points) on 4 vCPUs (Intel Xeon), summing to 69 s.", "r²SCAN+rVV10 relaxation, 2 runs (12 atoms): 20 s (24 k-points, 6 steps) and 21 s (32 k-points, 7 steps) on 4 vCPUs (Intel Xeon).", "r²SCAN+rVV10 single point with band energies, 3 runs (12 atoms, 32 k-points): from 4 s (bands at 54 k-points) to 8 s (bands at 40 k-points) on 16 vCPUs, summing to 16 s.", "r²SCAN+rVV10+SOC single point with band energies (12 atoms, 36 k-points, bands at 13 k-points): 11 s on 16 vCPUs (Intel Xeon).", "Together these used 15 vCPU-minutes."]}}